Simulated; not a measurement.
{"formula": "CsCeNiS3", "space_group": "Cmcm", "property": "band gap", "method": {"name": "HSE06, without phonons or spin–orbit coupling", "program": "dft", "known_error": "In our tests on 44 magnetic insulators of 3d metals, HSE06 missed the measured gap, mostly an edge of absorption, by 0.7 eV on average, and was usually too wide."}, "notes": ["Whether the gap is direct is judged in the zone of the magnetic cell, which is twice as large as the crystal's primitive cell and folds its bands.", "HSE06 can open a false gap in a magnetic chalcogenide, pnictide or intermetallic compound of V, Cr, Fe, Co or Ni that is really a metal, or make a real gap far too wide: in one of our tests three times the measured one.", "The remaining notes are on the crystal's structure and ground state.", "r²SCAN leaves the 4f electron of trivalent Ce at the Fermi level, which can make an insulator a metal. A partly filled 4f shell has several states in r²SCAN, and a calculation can end in one that is up to 0.1 eV per atom above the lowest.", "r²SCAN's large moments can open a gap in a chalcogenide or pnictide of Fe, Co or Ni that is really a metal, as FeSe is, though a real gap may also be over twice as wide.", "r²SCAN+rVV10 can choose the wrong magnetic order, or give one to a crystal that really has none."], "caution": "The crystal's structure or ground state is in some doubt; see the notes after the results.", "values": {"band_gap_eV": 1.56, "gap_type": "indirect, but nearly direct", "least_direct_gap_eV": 1.58}, "structure": {"cell": {"a": 4.032, "b": 14.799, "c": 10.557}, "sites": [["Cs", "4c", 0, 0.2627, 0.25], ["Ce", "4a", 0, 0, 0], ["Ni", "4c", 0, 0.5365, 0.25], ["S", "4c", 0, 0.9582, 0.25], ["S", "8f", 0, 0.3838, 0.5654]], "relaxed_in": "r²SCAN+rVV10", "starting_structure": "a calculated one from the Alexandria database"}, "ground_state": {"method": "r²SCAN+rVV10", "program": "dft", "energy_above_hull_meV_per_atom": 18, "band_gap_eV": 0.5, "magnetic_order": "antiferromagnetic", "kind_of_order_is_decided_in_this_method": false}, "notes_on_the_results": {"notes": ["The remaining notes are on the crystal's structure and ground state.", "Its Ce comes out tetravalent, with no moment, which is doubtful in a compound without N, O, F or Cl: in our tests Ce was trivalent in all 30 such compounds that had a gap and a measured structure, though most of their formulas ask for that. So the real crystal, if it exists, may have moments on Ce, and then a narrower gap or none, whatever the method's usual error."]}, "run_times": {"this_property": ["HSE06 single point with band energies (24 atoms, 12 k-points, bands at 7 k-points, spin-polarised): 15 min on 32 vCPUs (Intel Xeon)."]}}